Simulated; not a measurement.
{"formula": "AmNbO4", "space_group": "P2/c", "property": "Bader charges", "method": {"name": "r²SCAN, with Bader's analysis of the density", "program": "our DFT code", "known_error": "In our tests on over 100 crystals, our DFT code's and VASP's mean charges of an element differed by 0.01 e in the median, and by about 0.3 e at most, in perchlorates, where our DFT code's match a calculation with all the electrons."}, "notes": ["Sites are numbered by element in the order of the structure's list, and are given only where an element's atoms differ by 0.05 e or more.", "A Bader charge is not an oxidation state: in a salt it's usually smaller, and in an alloy it also counts how the atoms share the space.", "Our own script averages the atoms' charges, and gives any maximum of the density on a bond between two like atoms of a non-metal or metalloid to those atoms.", "The values leave out spin–orbit coupling.", "The remaining notes are on the crystal's structure and ground state.", "Nearly all the compounds of Am from which the hull is built are copies of like elements' compounds, so a missing competing phase is likelier than usual.", "A partly filled 5f shell has several states in r²SCAN, and a calculation can end in one that is up to 0.1 eV per atom above the lowest, with another gap and another ranking of the magnetic orders. In our tests against measurement, r²SCAN bound trivalent americium too weakly, by about 0.8 eV for each Am atom, and tetravalent by 0.4. So it can make americium divalent where it really isn't.", "The ground state's moments on americium are the spins alone, without the orbital moments that spin–orbit coupling brings. In trivalent americium, the usual kind, the orbital moment cancels the spin, so americium may really have no moment.", "r²SCAN puts the filled 5f levels of americium too high and the empty ones too low, so the real gap may be much wider than r²SCAN's, as it was by 1.5 to 2 eV in our tests of three dioxides.", "The ground state's two gaps alone don't show whether spin–orbit coupling has inverted the bands.", "With spin–orbit coupling a gap in r²SCAN is usually too narrow, unless the bands are inverted, so it needn't be nearer the real one than the gap without.", "r²SCAN can choose the wrong magnetic order, or give one to a crystal that really has none."], "caution": "The crystal's structure or ground state is in some doubt; see the notes after the results.", "structure": {"cell": {"a": 5.225, "b": 5.543, "c": 5.412, "beta": 95.73}, "sites": [["Am", "2e", 0, 0.2412, 0.25], ["Nb", "2f", 0.5, 0.6983, 0.25], ["O", "4g", 0.2609, 0.0841, 0.6019], ["O", "4g", 0.2698, 0.4419, 0.981]], "relaxed_in": "r²SCAN", "starting_structure": "a guess, made by putting other elements into another crystal's structure, with its cell estimated from like compounds, by learned potentials and a fit to DFT's volumes"}, "values": {"mean_charges_e": {"Am": 2.19, "Nb": 2.8, "O": -1.25}, "charges_of_unlike_sites_e": {"O1": -1.2, "O2": -1.29}, "mean_basin_volumes_Å3": {"Am": 16.5, "Nb": 9.6, "O": 13.0}}, "ground_state": {"method": "r²SCAN", "program": "our DFT code", "energy_above_hull_meV_per_atom": 6, "magnetic_order": "antiferromagnetic"}, "notes_on_the_results": {"notes": ["The remaining notes are on the crystal's structure and ground state.", "The crystal lies 6 meV per atom above another structure of this formula, one built by analogy with a form of NdNbO₄, in space group C2/c."]}, "run_times": {"this_property": ["Our DFT code, r²SCAN single point with Bader charges (12 atoms, 240 k-points, spin-polarised): 54 s on 16 vCPUs (Intel Xeon)."]}}